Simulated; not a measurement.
{"formula": "Pu(HF2)F3", "space_group": "C2/c", "property": "Bader charges", "method": {"name": "r²SCAN+rVV10, with Bader's analysis of the density", "program": "our DFT code", "known_error": "In our tests on over 100 crystals, our DFT code's and VASP's mean charges of an element differed by 0.01 e in the median, and by about 0.3 e at most, in perchlorates, where our DFT code's match a calculation with all the electrons."}, "notes": ["Sites are numbered by element in the order of the structure's list, and are given only where an element's atoms differ by 0.05 e or more.", "A Bader charge is not an oxidation state: in a salt it's usually smaller, and in an alloy it also counts how the atoms share the space.", "Our own script averages the atoms' charges, and gives any maximum of the density on a bond between two like atoms of a non-metal or metalloid to those atoms.", "The values leave out spin–orbit coupling.", "The remaining notes are on the crystal's structure and ground state.", "A partly filled 5f shell has several states in r²SCAN, and a calculation can end in one that is up to 0.1 eV per atom above the lowest, with another gap and another ranking of the magnetic orders.", "r²SCAN puts the filled 5f levels of plutonium too high and the empty ones too low, so the real gap may be much wider than r²SCAN's, as it was by 1.5 to 2 eV in our tests of three dioxides.", "r²SCAN+rVV10 can choose the wrong magnetic order, or give one to a crystal that really has none."], "caution": "The crystal's structure or ground state is in some doubt; see the notes after the results.", "values": {"mean_charges_e": {"Pu": 2.75, "H": 0.76, "F": -0.7}, "charges_of_unlike_sites_e": {"F1": -0.73, "F2": -0.75, "F3": -0.64}, "mean_basin_volumes_Å3": {"Pu": 16.6, "H": 0.8, "F": 15.8}}, "structure": {"cell": {"a": 7.234, "b": 6.722, "c": 8.554, "beta": 111.32}, "sites": [["Pu", "4c", 0.25, 0.25, 0], ["H", "4e", 0, 0.1626, 0.25], ["F", "4e", 0, 0.7617, 0.25], ["F", "8f", 0.0851, 0.1522, 0.1623], ["F", "8f", 0.1856, 0.4552, 0.5068]], "relaxed_in": "r²SCAN+rVV10", "starting_structure": "a calculated one from the Alexandria database"}, "ground_state": {"method": "r²SCAN+rVV10", "program": "our DFT code", "energy_above_hull_meV_per_atom": 145, "magnetic_order": "antiferromagnetic"}, "notes_on_the_results": {"notes": ["The remaining notes are on the crystal's structure and ground state.", "Started from a learned potential's guess instead, DFT relaxes the crystal into another form, with space group C2/m and 10.84 Å³ per atom, which is 80 meV per atom lower, and which the energy above the hull doesn't count.", "The ground state's moments on plutonium are the spins alone, without the orbital moments that spin–orbit coupling brings. The real moments on plutonium, and their order, may be quite different, or they may vanish."]}, "run_times": {"this_property": ["Our DFT code, r²SCAN+rVV10 single point with Bader charges (14 atoms, 243 k-points, spin-polarised): 2.2 min on 16 vCPUs (Intel Xeon)."]}}